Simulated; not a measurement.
{"formula": "Ag2Cl2F", "space_group": "Cc", "property": "electric field gradients and quadrupole couplings", "method": {"name": "r²SCAN", "program": "dft", "known_error": "In our tests on 74 crystals, none a known magnet or with a U, 83 quadrupole couplings lay typically 10% from the measured ones, but small ones can be far off, and in four salts with nearly degenerate d orbitals Fe's Mössbauer splittings were mostly 1.6 to 3 times too large."}, "notes": ["The gradients are for atoms at rest. Vzz is the tensor's principal value of largest size. A coupling is the size of eQVzz/h, for the isotope's tabulated quadrupole moment Q (Stone, IAEA, INDC(NDS)-0833, 2021). A site's number counts its element's sites in the structure's order.", "The gradients are those of the magnetic state, whose order, uneven filling of the orbitals or slight distortion can give a site a gradient or an asymmetry that the structure's symmetry forbids. Where it makes a site's atoms differ, the largest is given. An NQR line leaves out the hyperfine field of that order, which would split it.", "The remaining notes are on the crystal's structure and ground state.", "Without a U, r²SCAN can turn an insulating oxide or halide with moments into a metal.", "r²SCAN can give a metal moments that are too large, or that the real one lacks, and can choose the wrong order."], "caution": "Some of these results are doubtful; see the notes after them.", "structure": {"cell": {"a": 10.898, "b": 6.343, "c": 6.901, "beta": 122.31}, "sites": [["Ag", "4a", 0, 0.2, 0], ["Ag", "4a", 0.2011, 0.2653, 0.577], ["Cl", "4a", 0.1064, 0.4129, 0.8108], ["Cl", "4a", 0.266, 0.0806, 0.3033], ["F", "4a", 0.4486, 0.4066, 0.7531]], "relaxed_in": "r²SCAN", "starting_structure": "a calculated one from the Alexandria database"}, "values": {"sites": {"Ag1": {"Vzz_1e21_V_per_m2": -5.66, "asymmetry": 0.47}, "Ag2": {"Vzz_1e21_V_per_m2": -5.29, "asymmetry": 0.18}, "Cl1": {"Vzz_1e21_V_per_m2": -13.9, "asymmetry": 0.56, "Vzz_axis": "at 80° to its shortest bond (to Ag)", "isotope": "35Cl", "quadrupole_coupling_size_MHz": 27.5, "highest_NQR_line_MHz": 14.5}, "Cl2": {"Vzz_1e21_V_per_m2": -12.4, "asymmetry": 0.75, "Vzz_axis": "at 76° to its shortest bond (to Ag)", "isotope": "35Cl", "quadrupole_coupling_size_MHz": 24.4, "highest_NQR_line_MHz": 13.3}, "F": {"Vzz_1e21_V_per_m2": 8.0, "asymmetry": 0.52}}}, "ground_state": {"method": "r²SCAN", "program": "dft", "energy_above_hull_meV_per_atom": 36, "magnetic_order": "ferromagnetic"}, "notes_on_the_results": {"notes": ["By Löwdin's projections, Cl1's p orbital along the axis of Vzz holds 1.96 electrons, and the two across it 1.77 each on average; Cl2's p orbital along the axis of Vzz holds 1.93 electrons, and the two across it 1.77 each on average. These counts move charge from anions to cations, so they compare only between sites with like neighbours, and to about 0.03 electron. In our tests an imbalance of under 0.2 electron followed the gradient poorly.", "At Ag1, Ag2 and F, a coarser mesh of k-points may change the gradient by up to a quarter, or by 0.04 × 10²¹ V/m² where it is small."]}, "run_times": {"this_property": ["r²SCAN single point with electric field gradients, 2 runs (10 atoms, spin-polarised): 2.3 min (900 k-points) and 2.5 min (2,028 k-points) on 16 vCPUs.", "r²SCAN single point (10 atoms, 8×8×8 k-mesh, spin-polarised): 2.8 min on 16 vCPUs (Intel Xeon).", "Together these used 2.0 vCPU-hours."]}}